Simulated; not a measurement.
{"film": "amorphous In–Zn oxide (In:Zn = 1:5)", "defect": "one H in an oxygen vacancy", "series": "Single H atoms in oxygen vacancies in amorphous In–Zn oxide (In:Zn = 1:5), from site to site", "method": "Plane-wave PAW DFT in our DFT code, at the one k-point (¼, ¼, ¼) and at the film's own fixed lattice. r²SCAN found the structures, with the middle of a smooth cutoff at 330 eV in the searches and then at 540 eV. HSE06, DD-PBE0 and HISS are single points at those structures, at 510 eV. DD-PBE0 has 1/ε∞ = 0.253 of exact exchange, by the film's calculated ε∞, and HISS is a double range-separated hybrid. An even number of electrons was relaxed without spin, and then tested for a lower magnetic state in r²SCAN, but in the hybrids only at saddles with a narrow gap. \"HSE06, relaxed\" is no single point, but has each structure converged again in HSE06. At each charge DFT relaxed starting structures about the site, and for a full shell that stayed there a learned potential proposed more. The lowest form at the site was taken, which needn't be the lowest in the cell. Where hops were searched, it then settled, step by step, into any lower minimum that it reaches with its electrons kept, either over less than 0.2 eV or, if that minimum is no hop away, by a way no higher than its lowest hop. Values are for the settled form unless they say otherwise. Only forms with the H on metal were searched, and a hydroxyl beside trapped electrons may lie lower. Further electrons count as the defect's if a metal within 4.2 Å of the H has a good share of them, so their trap may be a new bond beside it. Some starts at −1 moved metals or an O by 1 to 3 Å to make room for one, and how fast such a form arises is unknown. The learned potential followed up only the first round of those starts, and only where that gave a new or lower form. A formation energy has the Fermi level at the conduction edge, counts O from ½O₂ and H from ½H₂ at rest, and has Kumagai and Oba's correction for a charge's images. A level (q/q′) is the Fermi level at which those charges tie. Levels are counted from the same method's conduction edge in the perfect cell, with its atoms at rest, so a negative one is in the gap and a positive one in the band. That edge is at Γ, from a 2×2×2 mesh. Electrons that spread over more than a quarter of the atoms are the band's, and give no value. Atoms' shares and charges, lengths and harmonic wavenumbers are r²SCAN's. A free energy adds the ideal gas and three modes for each atom that comes or goes, and no other change in the film's vibrations or edges. To see whether the glass itself had relaxed, each full shell's form was undone, with any missing O put back in the best of up to 25 holes. A form one hop away wasn't, and may include such a gain. It's the end of one of the lowest few hops, and others may end lower. In, Ga and Zn count as bonded to O within 2.65, 2.35 and 2.5 Å, and to H within 2.45, 2.2 and 2.25. A bond to O is broken or made if it passes that by 0.15 Å on both sides. Coordinates are in Å from the O, the vacant site, the H or the middle of two H.", "film's_making": "The film is modelled by 6 cubic, periodic and stoichiometric cells of 150 atoms, with no surface and no hydrogen of their own. A learned potential cooled each from a melt, at 30 K/ps from 1,900 to 700 K, at no pressure. Most compositions were cooled more slowly, but those like this one then tend to crystallise. 2 more of this film's cells were dropped for beginning to crystallise. r²SCAN relaxed the cells to zero pressure, though a cube keeps a shear stress of about 1 GPa, and aged them: it put a vacancy (neutral, and +2) or a proton at each O, or a hydride beside each metal atom, relaxed, undid that and relaxed again, and kept any form that was over 0.04 eV lower with no O–O or metal–metal bond. A wider search can still find lower ones. A sputtered or ALD film isn't made so, and its structure may differ.", "known_errors": "At 34 sites r²SCAN's search was repeated with twice the effort and another seed. Of their 60 forms, 49 kept their energy within 0.05 eV. Seven came out lower, by up to 0.4 eV (about 30% of r²SCAN's gap), and four higher, by up to 0.75. Forms in five compositions were relaxed again in cells eight times as large, in r²SCAN at the lower cutoff and with no new search. Some bare vacancies then gave their electrons to the band, and fell by 0.4 to 1.5 eV (30% of r²SCAN's gap or more), so the small cell can hold forms that a film wouldn't. They were all three neutral ones whose filled level lay within 0.3 eV of the conduction edge, three of 13 from there to 0.7, and seven of nine at +1 within 0.6, but none of 13 deeper forms. With electrons kept at the defect, 39 levels moved by 0.05 eV (root mean square; 4% of that gap), and 81 formation energies by 0.06, but 20 others, in which more than five atoms move over 0.5 Å, by 0.18 (15%). At the same structures, 16 r²SCAN levels differed in VASP by 0.04 eV, and 40 formation energies by 0.07 (root mean squares; 3 and 5% of the gap). From each method's conduction edge, 29 levels lay on average 0.57 eV higher in r²SCAN than in the RPA with G₀W₀'s edge, and 0.40 higher in HSE06 (19 and 14% of G₀W₀'s gap). DD-PBE0's and HISS's differed from the RPA's by 2 and 5% of it (root mean squares), though their gaps are 17% wider. Those tests were made before starts that rearrange the film were added at −1. With about twice the starts, that form's energy then stayed within 0.05 eV at 11 of 16 sites, fell at two, by up to 0.7 eV (about half of r²SCAN's gap), and rose at three, by up to 0.5. In cells eight times as large, 20 forms with two electrons trapped beside one H were relaxed again too. Five of the nine whose filled level lay over r²SCAN's conduction edge or within 0.3 eV of it gave them to the band, but none of 11 deeper ones. With their electrons kept, their levels moved by 0.05 eV (root mean square; 3% of r²SCAN's gap). ", "lab_check": "We found no measured thermodynamic level or formation energy of this defect in an amorphous film, so those and their trends with composition are unchecked. In crystalline ZnO, r²SCAN makes H on an O site a shallow donor, as is observed. Five of hydrogen's harmonic wavenumbers in crystalline ZnO and In₂O₃ were 5.3% from measured ones in r²SCAN (root mean square, with the stretches' anharmonicity taken out), which just misses our bar of 5%. This defect's two were 8% low and 5% high. HSE06's gap of amorphous InGaZnO₄ is 21% under measured ones, and DD-PBE0's and HISS's are 8 to 9% over.", "cell": {"atoms": "In12 Zn60 O78", "side_Å": 12.31, "film's_density_g/cm³": 5.92}, "site": "cell 1, site 131 (Zn4), an O that was chosen at random, apart from its cell's others, but its defect then led to a lower form of the cell, in which it needn't be a typical one", "that_O_in_the_perfect_film": {"its_metals_(and_how_many_O_each_has)": "Zn at 1.93 Å (4 O), Zn at 1.94 Å (4 O), Zn at 1.97 Å (4 O), Zn at 2.13 Å (4 O)", "Bader_charge_e": -1.27, "electron's_potential_energy_over_the_mean_at_O_eV": -0.43, "atoms_within_3.5_Å_xyz": "O 0.00 0.00 0.00; Zn -0.31 -1.90 0.20; Zn 1.71 0.71 0.56; Zn -1.00 0.64 1.57; Zn 0.54 0.99 -1.81; O -1.08 2.50 1.00; O 2.06 1.95 -0.94; O 1.26 -2.77 0.91; Zn -1.28 -1.37 -2.60; O 0.48 -0.39 -3.16; O -2.13 -2.20 1.17; O 3.17 -0.57 0.83; O -0.91 -2.94 -1.40; O -0.28 0.44 3.38; Zn -1.32 3.06 -0.84; O -0.64 2.35 -2.47"}, "cell's_gap_eV": {"r²SCAN": 0.91, "HSE06": 2.04, "DD-PBE0": 2.75, "HISS": 2.91, "HSE06, relaxed": 2.05}, "calculated_static_permittivity_in_the_correction": 12.1, "charges": [{"charge": "+1", "starting_structures": "26", "hydrogen_is": "H on metal", "hydrogen": [{"nearest_O_Å": 2.423, "its_metals": "Zn at 1.62 Å (3 O), Zn at 1.71 Å (3 O)", "Bader_charge_e": -0.42}], "from_the_chosen_site_Å": 0.61, "film's_change": {"furthest_move": "Zn by 1.05 Å", "move_over_0.5_Å": "4 Zn, 3 O and 1 In", "bonds_broken": "1 In–O and 4 Zn–O", "bonds_made": "6 Zn–O"}, "atoms_within_3.5_Å_xyz": "H 0.00 0.00 0.00; Zn -0.07 -1.62 0.01; Zn -0.71 0.80 1.33; Zn 1.86 1.41 0.22; O 0.11 2.38 0.47; O -1.87 -2.13 0.90; O 1.54 -2.49 0.62; O -0.53 -2.56 -1.69; Zn -0.83 -0.93 -2.90; O 0.05 0.72 3.14; O 3.20 -0.12 0.45; O -2.54 1.29 1.86; Zn -0.62 3.14 -1.16", "H's_wavenumbers_cm⁻¹": [1661, 969, 345], "formation_energy_eV": {"r²SCAN": 2.69, "HSE06": 2.78, "DD-PBE0": 3.1, "HISS": 3.46, "HSE06, relaxed": 2.8}, "of_which_the_images'_correction_in_r²SCAN_eV": 0.06, "to_add_for_a_free_energy_eV": {"note": "Those two gases can't be in equilibrium together. In H₂, water sets a far lower potential for O, which wasn't calculated."}}, {"charge": "0", "starting_structures": "10, of which 7 gave electrons to the conduction band", "hydrogen_is": "H on metal", "hydrogen": [{"nearest_O_Å": 2.771, "its_metals": "Zn at 1.73 Å (3 O), Zn at 1.74 Å (3 O), Zn at 1.87 Å (2 O)", "Bader_charge_e": -0.45}], "trapped_electrons": {"of_the_highest_filled_level": "Zn with 2 O has 23% (and gains 0.43 e), Zn with 3 O has 19% (and gains 0.28 e)", "closest_of_those_metals": "Zn–Zn at 2.83 Å, against 3.01 in the perfect film"}, "from_the_chosen_site_Å": 0.58, "film's_change": {"furthest_move": "O by 1.45 Å", "move_over_0.5_Å": "1 O and 3 Zn", "bonds_broken": "3 Zn–O", "bonds_made": "1 In–O and 2 Zn–O"}, "trapped_electrons'_Kohn–Sham_level_eV": {"r²SCAN": -0.22, "HSE06": -0.83, "DD-PBE0": -1.52, "HISS": -1.41, "HSE06, relaxed": -0.75}}, {"charge": "−1", "starting_structures": "117, of which 48 gave electrons to the conduction band, 4 went to another place or bonding, 4 trapped their charge elsewhere in the film and 1 were passed over, as undoing such a form left the glass itself lower", "hydrogen_is": "H on metal", "hydrogen": [{"nearest_O_Å": 2.798, "its_metals": "Zn at 1.66 Å (3 O), Zn at 1.69 Å (3 O)", "Bader_charge_e": -0.44}], "trapped_electrons": {"of_the_highest_filled_level": "In with 3 O has 17% (and gains 0.75 e), Zn with 3 O has 11% (and gains 0.31 e)", "closest_of_those_metals": "In–Zn at 2.66 Å, against 3.21 in the perfect film"}, "from_the_chosen_site_Å": 0.58, "film's_change": {"furthest_move": "O by 2.55 Å", "move_over_0.5_Å": "5 O, 4 Zn and 2 In", "bonds_broken": "4 In–O and 3 Zn–O", "bonds_made": "2 In–O and 4 Zn–O"}, "atoms_within_3.5_Å_xyz": "H 0.00 0.00 0.00; Zn -0.45 0.69 1.44; Zn 0.87 -1.39 -0.42; O -0.54 2.58 0.93; Zn 1.37 1.22 -2.11; O 2.44 -0.71 -1.48; O -0.28 -2.57 -1.51; O -1.88 -2.02 1.20; Zn -0.78 -1.11 -2.80; O 1.86 -2.38 0.90; O 0.23 0.58 3.26; O -2.57 0.89 2.05; Zn -0.78 3.23 -0.88; O -2.21 0.23 -2.64", "H's_wavenumbers_cm⁻¹": [1598, 824, 522], "trapped_electrons'_Kohn–Sham_level_eV": {"r²SCAN": -0.35, "HSE06": -1.1, "DD-PBE0": -1.79, "HISS": -1.71, "HSE06, relaxed": -1.07}, "of_which_the_images'_correction_in_r²SCAN_eV": 0.07, "to_add_for_a_free_energy_eV": {"note": "Those two gases can't be in equilibrium together. In H₂, water sets a far lower potential for O, which wasn't calculated."}}], "level_(+1/−1)_from_the_conduction_edge_eV": {"r²SCAN": 0.91, "HSE06": 0.67, "DD-PBE0": 0.35, "HISS": 0.32, "HSE06, relaxed": 0.65}, "stable_charge_at_the_conduction_edge,_before_any_hop": {"r²SCAN": "+1", "HSE06": "+1", "DD-PBE0": "+1", "HISS": "+1", "HSE06, relaxed": "+1"}, "those_methods_agree_on_it": true, "notes": ["Adding this defect and undoing it lowered the cell by 0.32 eV in r²SCAN, so the search began again from the lower cell, in which the chosen O may have moved, and all values are counted from that.", "At charge 0, in r²SCAN, the highest filled level lies over the conduction edge or within 0.6 eV of it, so in a larger cell the band may take its electrons.", "At charge −1, the film doesn't go back once the defect is undone, but in r²SCAN stays 0.11 eV over where it began."], "note_on_the_runs": "A run of rough relaxations has up to four, with the time of all and the steps of the longest.", "run_times": ["rough r²SCAN relaxations of a search, in our DFT code, 140 runs (150 atoms): 50 to 3,899 s each on 4 vCPUs (AMD EPYC, AMD EPYC 9755, Intel Xeon).", "relaxations with a learned potential, and not DFT, 4 runs (150 atoms): 5 to 8 s each on one shared H100.", "r²SCAN relaxation and single point, in our DFT code, 6 runs (150 atoms): 126 to 572 s each on 8 vCPUs (AMD EPYC, AMD EPYC 9755, Intel Xeon).", "single points in HSE06, DD-PBE0, HISS, with the search for lower states, in our DFT code, 5 runs (150 atoms): 36 to 87 s each on one H100.", "HSE06 relaxation and single point, in our DFT code, 5 runs (150 atoms): 21 to 43 s each on one H100.", "r²SCAN force constants by finite differences, in our DFT code, 3 runs (150 atoms): 305 to 618 s each on 8 vCPUs (AMD EPYC 9755, Intel Xeon).", "the molecule O₂ in each method, in our DFT code (2 atoms): 44 s on one H200.", "the molecule H₂ in each method, in our DFT code (2 atoms): 64 s on one H200.", "rough r²SCAN relaxations of a search, in our DFT code (150 atoms): 7 s on one H200.", "single points in r²SCAN, HSE06, DD-PBE0, HISS, with the search for lower states, in our DFT code (150 atoms): 126 s on one H100.", "single points in HSE06, with the search for lower states, in our DFT code (150 atoms): 38 s on one H100.", "r²SCAN relaxation and single point, in our DFT code (150 atoms): 10 s on one H200."]}